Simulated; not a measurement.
{"material": "amorphous Ge₀.₉La₀.₁O₁.₄₂N₀.₃₅ on GaN", "family": "amorphous insulators on GaN and silicon carbide", "design": {"channel": "GaN", "host": "Ge", "guest": "La", "share": 0.1, "nitrogen": 0.2}, "what": "one periodic stack of amorphous Ge₀.₉La₀.₁O₁.₄₂N₀.₃₅ and GaN(0001), with two interfaces", "formula": "Ga120La4Ge37H18N136O65", "method": "Quenched from the melt with the learned potential PET-MAD, and partly relaxed in r²SCAN with the channel's inner planes held. The barriers use this stack's line-up, HSE06 edges for the channel, and dielectric-dependent PBE0 edges for the vibrating glass. The channel is two mirrored halves, whose backs are capped with hydrogen and face each other across a gap.", "check_against_measurements": {"summary": "Barriers for holes were compared with 18 photoemission values from three groups, mostly of simple oxides on GaN. A change of insulator within one group's values was 0.63 eV off, against 1.03 eV for predicting no change, but among the metal oxides alone it was hardly better than predicting no change. Barriers for electrons failed the same check (1.6 eV off, no better than no change), and oxynitrides, the interface's own dipole and the other properties are unchecked.", "properties": {"barrier for holes": {"bar": "missed, with an error in a change of 0.63 eV, where 0.5 was allowed and predicting no change gives 1.03", "least_change_taken_as_resolved": "0.65 eV"}}, "failed": {"barrier for electrons": "an error in a change of 1.63 eV, against a bar of 0.50 and 1.60 for predicting no change"}}, "known_limit": "Against 12 measured cases on GaN and SiC, ten of this method's conduction edges were within about 0.8 eV, as often high as low. MgO's was about 3 eV too low, and that of an oxide of Al and Ti 1.5 eV too high. So a change in the barrier for electrons between insulators was no better than predicting none.", "caveats": ["By our own rule, a cell is partly crystallised if its cations' strongest Bragg peak is over half a perfect crystal's. Glassy ones have 0.15 to 0.4 of it, and some lie between.", "The hybrid's gaps of these glasses can miss those of real films by about 2 eV either way. Silica's is 9.9 eV against a measured 8.9 (Afanas'ev and Stesmans, 2000), and MgO's barriers on GaN are 2.3 eV for holes and 0.1 for electrons, against a measured 1.2 and 2.8 (Supardan and colleagues, 2019)."], "quench_ps": 13.8, "partly_crystallised": false, "strongest_bragg_peak_of_the_cations": 0.203, "barriers_ev": {"electrons": 1.009, "holes": 0.862}, "r2scan_gap_at_one_k_point_ev": 1.378, "largest_force_left_ev_angstrom": 0.116, "structure_from_learned_potential": {"lattice_angstrom": [[9.567, 5.524, 0.0], [-9.567, 5.524, 0.0], [0.0, 0.0, 47.648]], "sites_fractional": [["Ga", 0.001, 0.5025, 0.5874], ["Ga", 0.1564, 0.8312, 0.588], ["Ga", 0.9988, 0.0025, 0.5869], ["Ga", 0.1693, 0.3364, 0.591], ["Ga", 0.3309, 0.6771, 0.5925], ["Ga", 0.3338, 0.1623, 0.5895], ["Ga", 0.496, 0.4991, 0.5863], ["Ga", 0.6646, 0.8315, 0.5898], ["Ga", 0.495, 0.0016, 0.5893], ["Ga", 0.6671, 0.3388, 0.5895], ["Ga", 0.83, 0.6673, 0.5866], ["Ga", 0.8338, 0.1676, 0.5899], ["N", 0.1662, 0.669, 0.5749], ["N", 0.3278, 0.9968, 0.5746], ["N", 0.1694, 0.1706, 0.5758], ["N", 0.3305, 0.5072, 0.577], ["N", 0.5002, 0.8365, 0.5766], ["N", 0.4991, 0.3329, 0.5749], ["N", 0.6631, 0.6658, 0.5745], ["N", 0.8284, 0.0005, 0.5756], ["N", 0.6665, 0.1691, 0.5772], ["N", 0.8327, 0.5017, 0.5743], ["N", 0.994, 0.8333, 0.5737], ["N", 0.0012, 0.3323, 0.5764], ["Ga", 0.1676, 0.6674, 0.5345], ["Ga", 0.3326, 0.9998, 0.5343], ["Ga", 0.1679, 0.1679, 0.5348], ["Ga", 0.3319, 0.5015, 0.5352], ["Ga", 0.4995, 0.8332, 0.5353], ["Ga", 0.5, 0.3328, 0.5343], ["Ga", 0.6665, 0.667, 0.5338], ["Ga", 0.832, 0.9998, 0.5346], ["Ga", 0.6667, 0.1669, 0.5352], ["Ga", 0.8331, 0.5, 0.5339], ["Ga", 0.9999, 0.8332, 0.5335], ["Ga", 0.0005, 0.3327, 0.5349], ["N", 0.0, 0.5, 0.5209], ["N", 0.1667, 0.8333, 0.5209], ["N", 0.0, 0.0, 0.5209], ["N", 0.1667, 0.3333, 0.5209], ["N", 0.3333, 0.6667, 0.5209], ["N", 0.3333, 0.1667, 0.5209], ["N", 0.5, 0.5, 0.5209], ["N", 0.6667, 0.8333, 0.5209], ["N", 0.5, 0.0, 0.5209], ["N", 0.6667, 0.3333, 0.5209], ["N", 0.8333, 0.6667, 0.5209], ["N", 0.8333, 0.1667, 0.5209], ["Ga", 0.0, 0.5, 0.4798], ["Ga", 0.1667, 0.8333, 0.4798], ["Ga", 0.0, 0.0, 0.4798], ["Ga", 0.1667, 0.3333, 0.4798], ["Ga", 0.3333, 0.6667, 0.4798], ["Ga", 0.3333, 0.1667, 0.4798], ["Ga", 0.5, 0.5, 0.4798], ["Ga", 0.6667, 0.8333, 0.4798], ["Ga", 0.5, 0.0, 0.4798], ["Ga", 0.6667, 0.3333, 0.4798], ["Ga", 0.8333, 0.6667, 0.4798], ["Ga", 0.8333, 0.1667, 0.4798], ["N", 0.1667, 0.6667, 0.4664], ["N", 0.3333, 1.0, 0.4664], ["N", 0.1667, 0.1667, 0.4664], ["N", 0.3333, 0.5, 0.4664], ["N", 0.5, 0.8333, 0.4664], ["N", 0.5, 0.3333, 0.4664], ["N", 0.6667, 0.6667, 0.4664], ["N", 0.8333, 1.0, 0.4664], ["N", 0.6667, 0.1667, 0.4664], ["N", 0.8333, 0.5, 0.4664], ["N", 0.0, 0.8333, 0.4664], ["N", 1.0, 0.3333, 0.4664], ["Ga", 0.1667, 0.6667, 0.4253], ["Ga", 0.3333, 1.0, 0.4253], ["Ga", 0.1667, 0.1667, 0.4253], ["Ga", 0.3333, 0.5, 0.4253], ["Ga", 0.5, 0.8333, 0.4253], ["Ga", 0.5, 0.3333, 0.4253], ["Ga", 0.6667, 0.6667, 0.4253], ["Ga", 0.8333, 1.0, 0.4253], ["Ga", 0.6667, 0.1667, 0.4253], ["Ga", 0.8333, 0.5, 0.4253], ["Ga", 0.0, 0.8333, 0.4253], ["Ga", 1.0, 0.3333, 0.4253], ["N", 0.0, 0.5, 0.4119], ["N", 0.1667, 0.8333, 0.4119], ["N", 0.0, 0.0, 0.4119], ["N", 0.1667, 0.3333, 0.4119], ["N", 0.3333, 0.6667, 0.4119], ["N", 0.3333, 0.1667, 0.4119], ["N", 0.5, 0.5, 0.4119], ["N", 0.6667, 0.8333, 0.4119], ["N", 0.5, 0.0, 0.4119], ["N", 0.6667, 0.3333, 0.4119], ["N", 0.8333, 0.6667, 0.4119], ["N", 0.8333, 0.1667, 0.4119], ["Ga", 0.0, 0.5, 0.3708], ["Ga", 0.1667, 0.8333, 0.3708], ["Ga", 0.0, 0.0, 0.3708], ["Ga", 0.1667, 0.3333, 0.3708], ["Ga", 0.3333, 0.6667, 0.3708], ["Ga", 0.3333, 0.1667, 0.3708], ["Ga", 0.5, 0.5, 0.3708], ["Ga", 0.6667, 0.8333, 0.3708], ["Ga", 0.5, 0.0, 0.3708], ["Ga", 0.6667, 0.3333, 0.3708], ["Ga", 0.8333, 0.6667, 0.3708], ["Ga", 0.8333, 0.1667, 0.3708], ["N", 0.1667, 0.6667, 0.3574], ["N", 0.3333, 1.0, 0.3574], ["N", 0.1667, 0.1667, 0.3574], ["N", 0.3333, 0.5, 0.3574], ["N", 0.5, 0.8333, 0.3574], ["N", 0.5, 0.3333, 0.3574], ["N", 0.6667, 0.6667, 0.3574], ["N", 0.8333, 1.0, 0.3574], ["N", 0.6667, 0.1667, 0.3574], ["N", 0.8333, 0.5, 0.3574], ["N", 0.0, 0.8333, 0.3574], ["N", 1.0, 0.3333, 0.3574], ["H", 0.3333, 1.0, 0.336], ["H", 0.1667, 0.1667, 0.336], ["H", 0.3333, 0.5, 0.336], ["H", 0.5, 0.8333, 0.336], ["H", 0.6667, 0.6667, 0.336], ["H", 0.6667, 0.1667, 0.336], ["H", 0.8333, 0.5, 0.336], ["H", 0.0, 0.8333, 0.336], ["H", 1.0, 0.3333, 0.336], ["Ga", 0.0087, 0.5035, 0.9992], ["Ga", 0.1745, 0.8392, 0.9992], ["Ga", 0.0048, 0.9977, 0.0029], ["Ga", 0.1678, 0.326, 0.0006], ["Ga", 0.337, 0.6611, 0.9989], ["Ga", 0.3413, 0.1676, 0.0018], ["Ga", 0.502, 0.4998, 0.9971], ["Ga", 0.6652, 0.8423, 0.0003], ["Ga", 0.5139, 0.9936, 0.0027], ["Ga", 0.6706, 0.3333, 0.0012], ["Ga", 0.8416, 0.6653, 0.9984], ["Ga", 0.8398, 0.1737, 0.0011], ["N", 0.1739, 0.671, 0.0122], ["N", 0.3455, 0.0019, 0.013], ["N", 0.1742, 0.166, 0.0146], ["N", 0.3339, 0.4933, 0.0127], ["N", 0.4959, 0.8237, 0.016], ["N", 0.5042, 0.3375, 0.0137], ["N", 0.6717, 0.6717, 0.0099], ["N", 0.8384, 0.003, 0.0135], ["N", 0.6701, 0.1665, 0.0145], ["N", 0.8394, 0.4991, 0.0133], ["N", 0.0047, 0.8301, 0.014], ["N", 0.0081, 0.3379, 0.0139], ["Ga", 0.1681, 0.6674, 0.0537], ["Ga", 0.3345, 0.9998, 0.0545], ["Ga", 0.168, 0.1675, 0.0553], ["Ga", 0.3338, 0.4993, 0.0539], ["Ga", 0.4989, 0.8315, 0.0558], ["Ga", 0.5006, 0.3347, 0.0545], ["Ga", 0.6672, 0.6671, 0.0531], ["Ga", 0.8336, 0.0003, 0.0547], ["Ga", 0.667, 0.167, 0.0552], ["Ga", 0.8348, 0.5002, 0.0542], ["Ga", 0.0005, 0.8319, 0.0546], ["Ga", 0.0013, 0.3346, 0.0547], ["N", 0.0, 0.5, 0.0679], ["N", 0.1667, 0.8333, 0.0679], ["N", 0.0, 0.0, 0.0679], ["N", 0.1667, 0.3333, 0.0679], ["N", 0.3333, 0.6667, 0.0679], ["N", 0.3333, 0.1667, 0.0679], ["N", 0.5, 0.5, 0.0679], ["N", 0.6667, 0.8333, 0.0679], ["N", 0.5, 0.0, 0.0679], ["N", 0.6667, 0.3333, 0.0679], ["N", 0.8333, 0.6667, 0.0679], ["N", 0.8333, 0.1667, 0.0679], ["Ga", 0.0, 0.5, 0.109], ["Ga", 0.1667, 0.8333, 0.109], ["Ga", 0.0, 0.0, 0.109], ["Ga", 0.1667, 0.3333, 0.109], ["Ga", 0.3333, 0.6667, 0.109], ["Ga", 0.3333, 0.1667, 0.109], ["Ga", 0.5, 0.5, 0.109], ["Ga", 0.6667, 0.8333, 0.109], ["Ga", 0.5, 0.0, 0.109], ["Ga", 0.6667, 0.3333, 0.109], ["Ga", 0.8333, 0.6667, 0.109], ["Ga", 0.8333, 0.1667, 0.109], ["N", 0.1667, 0.6667, 0.1225], ["N", 0.3333, 1.0, 0.1225], ["N", 0.1667, 0.1667, 0.1225], ["N", 0.3333, 0.5, 0.1225], ["N", 0.5, 0.8333, 0.1225], ["N", 0.5, 0.3333, 0.1225], ["N", 0.6667, 0.6667, 0.1225], ["N", 0.8333, 1.0, 0.1225], ["N", 0.6667, 0.1667, 0.1225], ["N", 0.8333, 0.5, 0.1225], ["N", 0.0, 0.8333, 0.1225], ["N", 1.0, 0.3333, 0.1225], ["Ga", 0.1667, 0.6667, 0.1635], ["Ga", 0.3333, 1.0, 0.1635], ["Ga", 0.1667, 0.1667, 0.1635], ["Ga", 0.3333, 0.5, 0.1635], ["Ga", 0.5, 0.8333, 0.1635], ["Ga", 0.5, 0.3333, 0.1635], ["Ga", 0.6667, 0.6667, 0.1635], ["Ga", 0.8333, 1.0, 0.1635], ["Ga", 0.6667, 0.1667, 0.1635], ["Ga", 0.8333, 0.5, 0.1635], ["Ga", 0.0, 0.8333, 0.1635], ["Ga", 1.0, 0.3333, 0.1635], ["N", 0.0, 0.5, 0.177], ["N", 0.1667, 0.8333, 0.177], ["N", 0.0, 0.0, 0.177], ["N", 0.1667, 0.3333, 0.177], ["N", 0.3333, 0.6667, 0.177], ["N", 0.3333, 0.1667, 0.177], ["N", 0.5, 0.5, 0.177], ["N", 0.6667, 0.8333, 0.177], ["N", 0.5, 0.0, 0.177], ["N", 0.6667, 0.3333, 0.177], ["N", 0.8333, 0.6667, 0.177], ["N", 0.8333, 0.1667, 0.177], ["Ga", 0.0, 0.5, 0.218], ["Ga", 0.1667, 0.8333, 0.218], ["Ga", 0.0, 0.0, 0.218], ["Ga", 0.1667, 0.3333, 0.218], ["Ga", 0.3333, 0.6667, 0.218], ["Ga", 0.3333, 0.1667, 0.218], ["Ga", 0.5, 0.5, 0.218], ["Ga", 0.6667, 0.8333, 0.218], ["Ga", 0.5, 0.0, 0.218], ["Ga", 0.6667, 0.3333, 0.218], ["Ga", 0.8333, 0.6667, 0.218], ["Ga", 0.8333, 0.1667, 0.218], ["N", 0.1667, 0.6667, 0.2315], ["N", 0.3333, 1.0, 0.2315], ["N", 0.1667, 0.1667, 0.2315], ["N", 0.3333, 0.5, 0.2315], ["N", 0.5, 0.8333, 0.2315], ["N", 0.5, 0.3333, 0.2315], ["N", 0.6667, 0.6667, 0.2315], ["N", 0.8333, 1.0, 0.2315], ["N", 0.6667, 0.1667, 0.2315], ["N", 0.8333, 0.5, 0.2315], ["N", 0.0, 0.8333, 0.2315], ["N", 1.0, 0.3333, 0.2315], ["H", 0.3333, 1.0, 0.2529], ["H", 0.1667, 0.1667, 0.2529], ["H", 0.3333, 0.5, 0.2529], ["H", 0.5, 0.8333, 0.2529], ["H", 0.6667, 0.6667, 0.2529], ["H", 0.6667, 0.1667, 0.2529], ["H", 0.8333, 0.5, 0.2529], ["H", 0.0, 0.8333, 0.2529], ["H", 1.0, 0.3333, 0.2529], ["Ge", 0.9903, 0.8467, 0.6409], ["N", 0.4384, 0.8241, 0.7098], ["O", 0.65, 0.3259, 0.9633], ["O", 0.6162, 0.6155, 0.6772], ["Ge", 0.0281, 0.9568, 0.7835], ["O", 0.1335, 0.0795, 0.7582], ["O", 0.8312, 0.0721, 0.8725], ["O", 0.8573, 0.9978, 0.9306], ["O", 0.2988, 0.0856, 0.8462], ["O", 0.397, 0.6753, 0.8563], ["O", 0.5459, 0.6465, 0.767], ["Ge", 0.3461, 0.3283, 0.6435], ["N", 0.9245, 0.3002, 0.6757], ["N", 0.0459, 0.516, 0.9585], ["Ge", 0.2454, 0.0115, 0.9397], ["O", 0.4953, 0.4964, 0.6265], ["Ge", 0.0587, 0.7493, 0.8788], ["N", 0.1894, 0.3404, 0.6321], ["Ge", 0.3025, 0.8586, 0.642], ["N", 0.1346, 0.8276, 0.6278], ["O", 0.6569, 0.4714, 0.819], ["O", 0.1221, 0.2847, 0.9601], ["O", 0.0487, 0.0054, 0.9661], ["Ge", 0.3425, 0.9215, 0.7097], ["O", 0.6518, 0.7929, 0.6278], ["Ge", 0.7367, 0.0511, 0.944], ["O", 0.1526, 0.6089, 0.8238], ["O", 0.3249, 0.4362, 0.7901], ["O", 0.6549, 0.4496, 0.713], ["O", 0.3176, 0.509, 0.9121], ["Ge", 0.3841, 0.495, 0.7559], ["O", 0.6918, 0.3697, 0.6279], ["Ge", 0.6499, 0.6484, 0.642], ["O", 0.0261, 0.8857, 0.8696], ["La", 0.7595, 0.8268, 0.8883], ["Ge", 0.1246, 0.0497, 0.8499], ["O", 0.7215, 0.8034, 0.8379], ["O", 0.046, 0.1356, 0.6752], ["N", 0.4161, 0.3051, 0.6768], ["Ge", 0.0427, 0.1113, 0.9396], ["O", 0.3625, 0.009, 0.9146], ["N", 0.8254, 0.6661, 0.6289], ["O", 0.8568, 0.1677, 0.6304], ["Ge", 0.8493, 0.513, 0.6394], ["O", 0.2567, 0.5675, 0.7491], ["O", 0.462, 0.0054, 0.6274], ["Ge", 0.4521, 0.5979, 0.9372], ["O", 0.3889, 0.6642, 0.9627], ["O", 0.5822, 0.161, 0.8143], ["N", 0.891, 0.3066, 0.8551], ["Ge", 0.7548, 0.1542, 0.6637], ["O", 0.8715, 0.6551, 0.9606], ["Ge", 0.9779, 0.4664, 0.6915], ["O", 0.1607, 0.5497, 0.6917], ["O", 0.9877, 0.5009, 0.6255], ["Ge", 0.5132, 0.4602, 0.6986], ["O", 0.7514, 0.0553, 0.8179], ["Ge", 0.7147, 0.4521, 0.9005], ["Ge", 0.737, 0.1307, 0.8498], ["Ge", 0.8957, 0.9834, 0.6874], ["O", 0.3875, 0.3292, 0.7438], ["O", 0.0436, 0.7404, 0.9152], ["O", 0.6457, 0.068, 0.9163], ["O", 0.0149, 0.2621, 0.9136], ["Ge", 0.3213, 0.5054, 0.8753], ["O", 0.8277, 0.5707, 0.7651], ["Ge", 0.0037, 0.2521, 0.8749], ["O", 0.159, 0.0813, 0.9189], ["O", 0.3215, 0.7184, 0.6302], ["N", 0.5622, 0.091, 0.8653], ["O", 0.2042, 0.8693, 0.961], ["Ge", 0.5308, 0.1169, 0.9019], ["O", 0.3712, 0.078, 0.7258], ["Ge", 0.0304, 0.2529, 0.6526], ["O", 0.4194, 0.4473, 0.8596], ["La", 0.0845, 0.6477, 0.7706], ["O", 0.3825, 0.1061, 0.7809], ["O", 0.7325, 0.6022, 0.8895], ["O", 0.4323, 0.5404, 0.7175], ["La", 0.6373, 0.8528, 0.74], ["O", 0.3604, 0.1695, 0.9608], ["Ge", 0.4373, 0.0587, 0.8364], ["O", 0.909, 0.464, 0.8062], ["Ge", 0.7548, 0.436, 0.7384], ["O", 0.0685, 0.8254, 0.7857], ["Ge", 0.5539, 0.1288, 0.7769], ["N", 0.0225, 0.0267, 0.8189], ["O", 0.9186, 0.4582, 0.7269], ["O", 0.951, 0.5897, 0.8618], ["Ge", 0.9635, 0.6013, 0.9398], ["N", 0.3228, 0.9663, 0.6737], ["Ge", 0.746, 0.4424, 0.7939], ["O", 0.1919, 0.7663, 0.727], ["O", 0.8561, 0.9438, 0.7218], ["Ge", 0.3138, 0.1527, 0.752], ["Ge", 0.9868, 0.4813, 0.84], ["O", 0.9268, 0.8497, 0.6745], ["O", 0.5889, 0.7344, 0.9192], ["Ge", 0.8279, 0.9471, 0.8172], ["Ge", 0.5134, 0.3298, 0.9463], ["O", 0.981, 0.9822, 0.6246], ["O", 0.3752, 0.8868, 0.8226], ["N", 0.3576, 0.1841, 0.6286], ["N", 0.6754, 0.3081, 0.7665], ["N", 0.5523, 0.2955, 0.9089], ["La", 0.5167, 0.5702, 0.8176], ["O", 0.115, 0.1798, 0.8693], ["O", 0.8568, 0.4552, 0.9166], ["N", 0.4915, 0.4747, 0.9566], ["O", 0.6163, 0.182, 0.6711], ["N", 0.8459, 0.2097, 0.9622], ["Ge", 0.443, 0.1478, 0.6587], ["Ge", 0.2913, 0.7393, 0.844], ["O", 0.8933, 0.5461, 0.6751], ["O", 0.843, 0.9066, 0.7811], ["O", 0.6252, 0.9439, 0.9711], ["O", 0.2313, 0.7942, 0.8723], ["Ge", 0.0022, 0.3443, 0.9457], ["Ge", 0.2823, 0.6612, 0.7172], ["O", 0.5775, 0.0025, 0.7623], ["O", 0.1409, 0.4379, 0.8678], ["O", 0.7446, 0.0017, 0.6775]]}, "structure_after_r2scan": {"lattice_angstrom": [[9.567, 5.524, 0.0], [-9.567, 5.524, 0.0], [0.0, 0.0, 47.648]], "sites_fractional": [["Ga", 0.0002, 0.5009, 0.5874], ["Ga", 0.1556, 0.8295, 0.5881], ["Ga", 0.9981, 0.0007, 0.5869], ["Ga", 0.168, 0.3347, 0.591], ["Ga", 0.3302, 0.675, 0.5921], ["Ga", 0.3329, 0.1609, 0.5894], ["Ga", 0.4951, 0.4973, 0.5864], ["Ga", 0.6638, 0.8298, 0.5899], ["Ga", 0.4941, 0.0002, 0.5893], ["Ga", 0.6663, 0.3374, 0.5893], ["Ga", 0.8292, 0.6658, 0.5867], ["Ga", 0.833, 0.1658, 0.5897], ["N", 0.1654, 0.6675, 0.5749], ["N", 0.3271, 0.9952, 0.5746], ["N", 0.1684, 0.1691, 0.5758], ["N", 0.3298, 0.5054, 0.5769], ["N", 0.4999, 0.8356, 0.5766], ["N", 0.4986, 0.3319, 0.5748], ["N", 0.6624, 0.6642, 0.5745], ["N", 0.8279, 0.9988, 0.5756], ["N", 0.6657, 0.1676, 0.5773], ["N", 0.8322, 0.5007, 0.5743], ["N", 0.9934, 0.8318, 0.5737], ["N", 0.0003, 0.331, 0.5763], ["Ga", 0.1674, 0.6672, 0.5345], ["Ga", 0.3324, 0.9996, 0.5343], ["Ga", 0.1678, 0.1677, 0.5348], ["Ga", 0.3318, 0.5012, 0.5352], ["Ga", 0.4996, 0.8333, 0.5353], ["Ga", 0.5, 0.3327, 0.5343], ["Ga", 0.6664, 0.6668, 0.5339], ["Ga", 0.832, 0.9996, 0.5346], ["Ga", 0.6666, 0.1667, 0.5352], ["Ga", 0.8331, 0.5, 0.5339], ["Ga", 0.9997, 0.8331, 0.5335], ["Ga", 0.0005, 0.3326, 0.5349], ["N", 0.0, 0.5, 0.5209], ["N", 0.1667, 0.8333, 0.5209], ["N", 0.0, 0.0, 0.5209], ["N", 0.1667, 0.3333, 0.5209], ["N", 0.3333, 0.6667, 0.5209], ["N", 0.3333, 0.1667, 0.5209], ["N", 0.5, 0.5, 0.5209], ["N", 0.6667, 0.8333, 0.5209], ["N", 0.5, 0.0, 0.5209], ["N", 0.6667, 0.3333, 0.5209], ["N", 0.8333, 0.6667, 0.5209], ["N", 0.8333, 0.1667, 0.5209], ["Ga", 0.0, 0.5, 0.4798], ["Ga", 0.1667, 0.8333, 0.4798], ["Ga", 0.0, 0.0, 0.4798], ["Ga", 0.1667, 0.3333, 0.4798], ["Ga", 0.3333, 0.6667, 0.4798], ["Ga", 0.3333, 0.1667, 0.4798], ["Ga", 0.5, 0.5, 0.4798], ["Ga", 0.6667, 0.8333, 0.4798], ["Ga", 0.5, 0.0, 0.4798], ["Ga", 0.6667, 0.3333, 0.4798], ["Ga", 0.8333, 0.6667, 0.4798], ["Ga", 0.8333, 0.1667, 0.4798], ["N", 0.1667, 0.6667, 0.4664], ["N", 0.3333, 1.0, 0.4664], ["N", 0.1667, 0.1667, 0.4664], ["N", 0.3333, 0.5, 0.4664], ["N", 0.5, 0.8333, 0.4664], ["N", 0.5, 0.3333, 0.4664], ["N", 0.6667, 0.6667, 0.4664], ["N", 0.8333, 1.0, 0.4664], ["N", 0.6667, 0.1667, 0.4664], ["N", 0.8333, 0.5, 0.4664], ["N", 0.0, 0.8333, 0.4664], ["N", 1.0, 0.3333, 0.4664], ["Ga", 0.1667, 0.6667, 0.4253], ["Ga", 0.3333, 1.0, 0.4253], ["Ga", 0.1667, 0.1667, 0.4253], ["Ga", 0.3333, 0.5, 0.4253], ["Ga", 0.5, 0.8333, 0.4253], ["Ga", 0.5, 0.3333, 0.4253], ["Ga", 0.6667, 0.6667, 0.4253], ["Ga", 0.8333, 1.0, 0.4253], ["Ga", 0.6667, 0.1667, 0.4253], ["Ga", 0.8333, 0.5, 0.4253], ["Ga", 0.0, 0.8333, 0.4253], ["Ga", 1.0, 0.3333, 0.4253], ["N", 0.0, 0.5, 0.4119], ["N", 0.1667, 0.8333, 0.4119], ["N", 0.0, 0.0, 0.4119], ["N", 0.1667, 0.3333, 0.4119], ["N", 0.3333, 0.6667, 0.4119], ["N", 0.3333, 0.1667, 0.4119], ["N", 0.5, 0.5, 0.4119], ["N", 0.6667, 0.8333, 0.4119], ["N", 0.5, 0.0, 0.4119], ["N", 0.6667, 0.3333, 0.4119], ["N", 0.8333, 0.6667, 0.4119], ["N", 0.8333, 0.1667, 0.4119], ["Ga", 0.0, 0.5, 0.3708], ["Ga", 0.1667, 0.8333, 0.3708], ["Ga", 0.0, 0.0, 0.3708], ["Ga", 0.1667, 0.3333, 0.3708], ["Ga", 0.3333, 0.6667, 0.3708], ["Ga", 0.3333, 0.1667, 0.3708], ["Ga", 0.5, 0.5, 0.3708], ["Ga", 0.6667, 0.8333, 0.3708], ["Ga", 0.5, 0.0, 0.3708], ["Ga", 0.6667, 0.3333, 0.3708], ["Ga", 0.8333, 0.6667, 0.3708], ["Ga", 0.8333, 0.1667, 0.3708], ["N", 0.1667, 0.6667, 0.3574], ["N", 0.3333, 1.0, 0.3574], ["N", 0.1667, 0.1667, 0.3574], ["N", 0.3333, 0.5, 0.3574], ["N", 0.5, 0.8333, 0.3574], ["N", 0.5, 0.3333, 0.3574], ["N", 0.6667, 0.6667, 0.3574], ["N", 0.8333, 1.0, 0.3574], ["N", 0.6667, 0.1667, 0.3574], ["N", 0.8333, 0.5, 0.3574], ["N", 0.0, 0.8333, 0.3574], ["N", 1.0, 0.3333, 0.3574], ["H", 0.3333, 1.0, 0.336], ["H", 0.1667, 0.1667, 0.336], ["H", 0.3333, 0.5, 0.336], ["H", 0.5, 0.8333, 0.336], ["H", 0.6667, 0.6667, 0.336], ["H", 0.6667, 0.1667, 0.336], ["H", 0.8333, 0.5, 0.336], ["H", 0.0, 0.8333, 0.336], ["H", 1.0, 0.3333, 0.336], ["Ga", 0.0063, 0.5041, 0.9989], ["Ga", 0.1723, 0.8387, 0.9989], ["Ga", 0.0027, 0.9977, 0.0024], ["Ga", 0.166, 0.3261, 0.0003], ["Ga", 0.3357, 0.6614, 0.9991], ["Ga", 0.3389, 0.1673, 0.0014], ["Ga", 0.4998, 0.4992, 0.997], ["Ga", 0.6629, 0.8425, 0.0004], ["Ga", 0.5126, 0.994, 0.002], ["Ga", 0.6678, 0.332, 0.001], ["Ga", 0.8381, 0.665, 0.9983], ["Ga", 0.8378, 0.174, 0.0008], ["N", 0.1721, 0.6709, 0.0121], ["N", 0.3439, 0.0017, 0.0126], ["N", 0.1722, 0.1658, 0.0144], ["N", 0.3324, 0.4931, 0.0128], ["N", 0.4944, 0.8244, 0.0162], ["N", 0.502, 0.3368, 0.0138], ["N", 0.6693, 0.6718, 0.01], ["N", 0.8367, 0.0033, 0.0134], ["N", 0.6687, 0.1664, 0.0146], ["N", 0.8368, 0.4987, 0.0132], ["N", 0.0025, 0.8301, 0.0137], ["N", 0.0067, 0.3386, 0.0138], ["Ga", 0.1678, 0.6674, 0.0536], ["Ga", 0.3346, 0.9999, 0.0543], ["Ga", 0.1678, 0.1675, 0.055], ["Ga", 0.3334, 0.499, 0.0538], ["Ga", 0.4988, 0.8317, 0.0558], ["Ga", 0.5002, 0.3346, 0.0544], ["Ga", 0.667, 0.6672, 0.053], ["Ga", 0.8335, 0.0004, 0.0545], ["Ga", 0.6668, 0.1669, 0.0551], ["Ga", 0.8344, 0.5001, 0.0541], ["Ga", 0.0001, 0.832, 0.0544], ["Ga", 0.0013, 0.3348, 0.0545], ["N", 0.0, 0.5, 0.0679], ["N", 0.1667, 0.8333, 0.0679], ["N", 0.0, 0.0, 0.0679], ["N", 0.1667, 0.3333, 0.0679], ["N", 0.3333, 0.6667, 0.0679], ["N", 0.3333, 0.1667, 0.0679], ["N", 0.5, 0.5, 0.0679], ["N", 0.6667, 0.8333, 0.0679], ["N", 0.5, 0.0, 0.0679], ["N", 0.6667, 0.3333, 0.0679], ["N", 0.8333, 0.6667, 0.0679], ["N", 0.8333, 0.1667, 0.0679], ["Ga", 0.0, 0.5, 0.109], ["Ga", 0.1667, 0.8333, 0.109], ["Ga", 0.0, 0.0, 0.109], ["Ga", 0.1667, 0.3333, 0.109], ["Ga", 0.3333, 0.6667, 0.109], ["Ga", 0.3333, 0.1667, 0.109], ["Ga", 0.5, 0.5, 0.109], ["Ga", 0.6667, 0.8333, 0.109], ["Ga", 0.5, 0.0, 0.109], ["Ga", 0.6667, 0.3333, 0.109], ["Ga", 0.8333, 0.6667, 0.109], ["Ga", 0.8333, 0.1667, 0.109], ["N", 0.1667, 0.6667, 0.1225], ["N", 0.3333, 1.0, 0.1225], ["N", 0.1667, 0.1667, 0.1225], ["N", 0.3333, 0.5, 0.1225], ["N", 0.5, 0.8333, 0.1225], ["N", 0.5, 0.3333, 0.1225], ["N", 0.6667, 0.6667, 0.1225], ["N", 0.8333, 1.0, 0.1225], ["N", 0.6667, 0.1667, 0.1225], ["N", 0.8333, 0.5, 0.1225], ["N", 0.0, 0.8333, 0.1225], ["N", 1.0, 0.3333, 0.1225], ["Ga", 0.1667, 0.6667, 0.1635], ["Ga", 0.3333, 1.0, 0.1635], ["Ga", 0.1667, 0.1667, 0.1635], ["Ga", 0.3333, 0.5, 0.1635], ["Ga", 0.5, 0.8333, 0.1635], ["Ga", 0.5, 0.3333, 0.1635], ["Ga", 0.6667, 0.6667, 0.1635], ["Ga", 0.8333, 1.0, 0.1635], ["Ga", 0.6667, 0.1667, 0.1635], ["Ga", 0.8333, 0.5, 0.1635], ["Ga", 0.0, 0.8333, 0.1635], ["Ga", 1.0, 0.3333, 0.1635], ["N", 0.0, 0.5, 0.177], ["N", 0.1667, 0.8333, 0.177], ["N", 0.0, 0.0, 0.177], ["N", 0.1667, 0.3333, 0.177], ["N", 0.3333, 0.6667, 0.177], ["N", 0.3333, 0.1667, 0.177], ["N", 0.5, 0.5, 0.177], ["N", 0.6667, 0.8333, 0.177], ["N", 0.5, 0.0, 0.177], ["N", 0.6667, 0.3333, 0.177], ["N", 0.8333, 0.6667, 0.177], ["N", 0.8333, 0.1667, 0.177], ["Ga", 0.0, 0.5, 0.218], ["Ga", 0.1667, 0.8333, 0.218], ["Ga", 0.0, 0.0, 0.218], ["Ga", 0.1667, 0.3333, 0.218], ["Ga", 0.3333, 0.6667, 0.218], ["Ga", 0.3333, 0.1667, 0.218], ["Ga", 0.5, 0.5, 0.218], ["Ga", 0.6667, 0.8333, 0.218], ["Ga", 0.5, 0.0, 0.218], ["Ga", 0.6667, 0.3333, 0.218], ["Ga", 0.8333, 0.6667, 0.218], ["Ga", 0.8333, 0.1667, 0.218], ["N", 0.1667, 0.6667, 0.2315], ["N", 0.3333, 1.0, 0.2315], ["N", 0.1667, 0.1667, 0.2315], ["N", 0.3333, 0.5, 0.2315], ["N", 0.5, 0.8333, 0.2315], ["N", 0.5, 0.3333, 0.2315], ["N", 0.6667, 0.6667, 0.2315], ["N", 0.8333, 1.0, 0.2315], ["N", 0.6667, 0.1667, 0.2315], ["N", 0.8333, 0.5, 0.2315], ["N", 0.0, 0.8333, 0.2315], ["N", 1.0, 0.3333, 0.2315], ["H", 0.3333, 1.0, 0.2529], ["H", 0.1667, 0.1667, 0.2529], ["H", 0.3333, 0.5, 0.2529], ["H", 0.5, 0.8333, 0.2529], ["H", 0.6667, 0.6667, 0.2529], ["H", 0.6667, 0.1667, 0.2529], ["H", 0.8333, 0.5, 0.2529], ["H", 0.0, 0.8333, 0.2529], ["H", 1.0, 0.3333, 0.2529], ["Ge", 0.9883, 0.8438, 0.6411], ["N", 0.4311, 0.8171, 0.7102], ["O", 0.637, 0.3134, 0.9635], ["O", 0.6153, 0.6117, 0.6773], ["Ge", 0.0159, 0.9509, 0.7828], ["O", 0.1219, 0.0731, 0.7575], ["O", 0.8203, 0.0681, 0.8733], ["O", 0.8462, 0.9943, 0.9306], ["O", 0.2885, 0.0811, 0.846], ["O", 0.3851, 0.6687, 0.8575], ["O", 0.5351, 0.6391, 0.7678], ["Ge", 0.3433, 0.324, 0.6438], ["N", 0.9212, 0.2954, 0.6754], ["N", 0.037, 0.5155, 0.958], ["Ge", 0.2309, 0.0088, 0.9397], ["O", 0.4926, 0.4935, 0.6264], ["Ge", 0.0468, 0.744, 0.8784], ["N", 0.1868, 0.3355, 0.632], ["Ge", 0.2996, 0.8533, 0.6422], ["N", 0.1325, 0.824, 0.6279], ["O", 0.6477, 0.464, 0.8185], ["O", 0.1183, 0.2874, 0.9604], ["O", 0.0417, 0.0083, 0.9653], ["Ge", 0.335, 0.9146, 0.7098], ["O", 0.6501, 0.7893, 0.6277], ["Ge", 0.7286, 0.0508, 0.9437], ["O", 0.142, 0.6015, 0.8242], ["O", 0.3173, 0.4259, 0.7901], ["O", 0.6503, 0.4411, 0.7125], ["O", 0.3079, 0.5048, 0.9131], ["Ge", 0.3756, 0.4867, 0.7559], ["O", 0.6899, 0.3669, 0.6278], ["Ge", 0.6478, 0.6449, 0.6421], ["O", 0.0148, 0.8805, 0.8691], ["La", 0.7508, 0.8217, 0.8879], ["Ge", 0.1137, 0.0441, 0.8493], ["O", 0.7124, 0.7993, 0.8384], ["O", 0.0431, 0.1321, 0.6754], ["N", 0.4146, 0.3021, 0.6765], ["Ge", 0.0325, 0.1126, 0.9384], ["O", 0.3481, 0.0034, 0.9149], ["N", 0.8235, 0.6632, 0.6289], ["O", 0.8554, 0.1642, 0.63], ["Ge", 0.8472, 0.5099, 0.6395], ["O", 0.2485, 0.5569, 0.7488], ["O", 0.4581, 0.0034, 0.6275], ["Ge", 0.4455, 0.5953, 0.9374], ["O", 0.3829, 0.6625, 0.9629], ["O", 0.5702, 0.1529, 0.8142], ["N", 0.8802, 0.3016, 0.8556], ["Ge", 0.7526, 0.1499, 0.6633], ["O", 0.8564, 0.6473, 0.9604], ["Ge", 0.9732, 0.4598, 0.6917], ["O", 0.156, 0.5436, 0.6915], ["O", 0.9854, 0.4981, 0.6254], ["Ge", 0.51, 0.4557, 0.6985], ["O", 0.7402, 0.0498, 0.8187], ["Ge", 0.7028, 0.4459, 0.8998], ["Ge", 0.7253, 0.126, 0.8503], ["Ge", 0.8926, 0.9798, 0.6877], ["O", 0.3772, 0.3211, 0.7435], ["O", 0.027, 0.7372, 0.9148], ["O", 0.6319, 0.0644, 0.9169], ["O", 0.0091, 0.2558, 0.9142], ["Ge", 0.3106, 0.4991, 0.8763], ["O", 0.819, 0.5609, 0.7649], ["Ge", 0.9927, 0.2455, 0.8748], ["O", 0.1477, 0.0789, 0.9182], ["O", 0.3206, 0.7155, 0.6297], ["N", 0.5501, 0.0869, 0.8655], ["O", 0.1897, 0.865, 0.9607], ["Ge", 0.5159, 0.1114, 0.902], ["O", 0.3608, 0.0699, 0.7259], ["Ge", 0.028, 0.2486, 0.6525], ["O", 0.4089, 0.4406, 0.8608], ["La", 0.0738, 0.6413, 0.7703], ["O", 0.3714, 0.0996, 0.7809], ["O", 0.7199, 0.5957, 0.8888], ["O", 0.4323, 0.5369, 0.7178], ["La", 0.6295, 0.8441, 0.7404], ["O", 0.3495, 0.1673, 0.9606], ["Ge", 0.4259, 0.0521, 0.8364], ["O", 0.8992, 0.4555, 0.8061], ["Ge", 0.7473, 0.4259, 0.7383], ["O", 0.0562, 0.8194, 0.7849], ["Ge", 0.5423, 0.1201, 0.7767], ["N", 0.0115, 0.0199, 0.8183], ["O", 0.9118, 0.4491, 0.7269], ["O", 0.9391, 0.5854, 0.8612], ["Ge", 0.9521, 0.5982, 0.9393], ["N", 0.3208, 0.9612, 0.6736], ["Ge", 0.7363, 0.4328, 0.7937], ["O", 0.1834, 0.758, 0.7268], ["O", 0.8495, 0.9376, 0.722], ["Ge", 0.3025, 0.1449, 0.7519], ["Ge", 0.9751, 0.4749, 0.8399], ["O", 0.9253, 0.8472, 0.6747], ["O", 0.5824, 0.7315, 0.9197], ["Ge", 0.8174, 0.9425, 0.8172], ["Ge", 0.5052, 0.3258, 0.9463], ["O", 0.9803, 0.9794, 0.6245], ["O", 0.3633, 0.8792, 0.8233], ["N", 0.3558, 0.1819, 0.6283], ["N", 0.6664, 0.2984, 0.7663], ["N", 0.5409, 0.2906, 0.9091], ["La", 0.5044, 0.5582, 0.818], ["O", 0.1036, 0.1736, 0.8688], ["O", 0.8454, 0.4513, 0.9163], ["N", 0.4874, 0.4732, 0.9567], ["O", 0.6135, 0.1767, 0.6708], ["N", 0.8416, 0.2087, 0.962], ["Ge", 0.4407, 0.1408, 0.6577], ["Ge", 0.2795, 0.732, 0.8447], ["O", 0.8911, 0.5421, 0.6752], ["O", 0.8302, 0.9009, 0.781], ["O", 0.6201, 0.9437, 0.9712], ["O", 0.2194, 0.7871, 0.873], ["Ge", 0.9984, 0.3447, 0.9458], ["Ge", 0.2751, 0.6541, 0.7175], ["O", 0.5633, 0.9911, 0.7627], ["O", 0.13, 0.4303, 0.8689], ["O", 0.742, 0.9969, 0.6768]]}, "definitions": "The barrier for holes is the channel's valence edge less the insulator's, and that for electrons is the insulator's conduction edge less the channel's. By our own rule, the glass's valence edge passes over one filled level for every 20 anions, which in oxides usually puts it 0.2 to 0.7 eV under the highest, and with nitrogen can put it further. Its conduction edge passes over up to as many empty levels that are spread over fewer than ten atoms.", "run_times": ["r²SCAN and HSE06 on the channel's crystal (4 atoms): 11 s on 16 vCPUs (Intel Xeon).", "melt, quench and vibrations of the glass with PET-MAD, 6 runs (111 atoms): 2,369 to 2,764 s each on 4 vCPUs (AMD EPYC).", "r²SCAN relaxation of the glass in the DFT code, 6 runs (111 atoms): 261 to 869 s each on 16 vCPUs (AMD EPYC, Intel Xeon).", "levels of the glass in the DFT code, once with HSE06 and twice with dielectric-dependent PBE0, 6 runs (111 atoms): 520 to 758 s each on 16 vCPUs (AMD EPYC, Intel Xeon).", "melt and quench of the insulator on the channel with PET-MAD, 10 runs (290 atoms): 1,099 to 2,039 s each on 16 vCPUs (AMD EPYC).", "r²SCAN relaxation of the stack in the DFT code, 10 runs (380 atoms): 411 to 968 s each on 16 vCPUs (AMD EPYC, Intel Xeon)."]}